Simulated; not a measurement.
{"formula": "Ba2SmInTe5", "space_group": "Cmc2_1", "property": "relaxed structure and ground state", "method": {"name": "PBE+D3", "program": "our DFT code", "in_general": "The crystal is relaxed with density functional theory in our DFT code, a plane-wave PAW code, using PBE+D3, with spin. That is PBE, a GGA functional, with the D3(BJ) correction for dispersion forces. DFT starts from a learned potential's guess (PET-MAD or PET-OMat) where that lies near the starting structure, and from the starting structure too where the guess goes far. A few collinear magnetic orders are tried wherever a moment survives, and the relaxation keeps the starting symmetry unless such an order lowers it. All this is at 0 K, for perfectly ordered crystals, without zero-point energy, spin–orbit coupling or a Hubbard U.", "caveats": ["Sm's empty 4f level may really lie below the conduction band, and narrow the gap.", "Holding 4f in the core can leave false steps in formation energy against La and Lu, which keep it in the valence. We haven't measured them in PBE+D3. A frozen 4f shell overstates the lanthanides' contraction. In our r²SCAN tests against measured cells, insulators' volumes were typically 2% too large with Pr or Nd and 1 to 2% too small with Dy to Tm, against 0.5% too large with Y, La or Lu.", "Spin–orbit coupling, which is left out, may narrow this gap. In our tests on 257 tellurides, pooled over methods from PBE and r²SCAN to hybrids and G₀W₀, it took 0.2 eV off the gap in the median, and up to 0.6.", "Our PAW files hold the 4f electrons of Sm in the core, as those of a trivalent ion, so its 4f moments and levels are left out unless a method treats that shell by name."]}, "notes": ["Sm is calculated as trivalent, with its 4f electrons held in the core, so their moment and levels are left out. Its PAW file is pslibrary's, regenerated by Quantum ESPRESSO 7.5's atomic code with an added f projector that was set by agreement with VASP."], "structure": {"cell": {"a": 4.549, "b": 20.102, "c": 14.026}, "sites": [["Ba", "4a", 0, 0.1187, 0], ["Ba", "4a", 0, 0.1293, 0.3664], ["Sm", "4a", 0, 0.2093, 0.6667], ["In", "4a", 0, 0.4449, 0.2467], ["Te", "4a", 0, 0.0472, 0.6266], ["Te", "4a", 0, 0.2924, 0.0184], ["Te", "4a", 0, 0.31, 0.3238], ["Te", "4a", 0, 0.3597, 0.6814], ["Te", "4a", 0, 0.4953, 0.9234]], "relaxed_in": "PBE+D3", "starting_structure": "a measured one from the Crystallography Open Database", "before_relaxation": {"space_group": "Cmc2_1", "cell": {"a": 4.535, "b": 20.151, "c": 14.086}, "sites": [["Ba", "4a", 0, 0.1184, 0], ["Ba", "4a", 0, 0.1293, 0.3657], ["Sm", "4a", 0, 0.2089, 0.6646], ["In", "4a", 0, 0.444, 0.2475], ["Te", "4a", 0, 0.0476, 0.631], ["Te", "4a", 0, 0.2924, 0.0178], ["Te", "4a", 0, 0.3107, 0.3205], ["Te", "4a", 0, 0.3584, 0.6809], ["Te", "4a", 0, 0.496, 0.9199]]}}, "values": {"volume_Å3_per_atom": 35.63, "density_g_per_cm3": 6.1, "formation_energy_eV_per_atom": -1.32, "band_gap_eV": 0.63, "least_direct_gap_eV": 0.63, "magnetic_order_without_4f_moments": "none"}, "measured": ["Measured at 153 K: a = 4.535 Å, b = 20.151 Å and c = 14.086 Å (Yin et al., Inorganic Chemistry, 2012; COD 4330902). The relaxed volume is 0.4% smaller. In the measured cell, the relaxed fractional coordinates put every atom within 0.08 Å of its measured place."], "notes_on_the_results": {"notes": ["Relaxed Ba₂SmInTe₅: space group Cmc2_1, 18 atoms in the primitive cell, 35.63 Å³ per atom, 6.10 g/cm³", "Neighbours: Ba1 and Ba2 have 8 Te at 3.44 to 4.00 Å. Sm has 6 Te at 3.03 to 3.31 Å [SmTe₆ octahedron, angles 83 to 95°]. In has 4 Te (1 at 2.76, 2 at 2.83 and 1 at 2.92 Å) [InTe₄, with angles of 94, 106, 107 and 121°]. Te1 has 2 In at 2.83 Å (107° apart), 1 Sm at 3.31 Å and 2 Ba at 3.78 and 4.00 Å. Te2 has 2 Sm at 3.08 Å (95° apart) and 3 Ba (2 at 3.49 and 1 at 3.50 Å). Te3 has 1 In at 2.92 Å, 2 Sm at 3.19 Å and 3 Ba (2 at 3.65 and 1 at 3.68 Å). Te4 has 1 Sm at 3.03 Å and 4 Ba (2 at 3.44 and 2 at 3.46 Å). Te5 has 1 In at 2.76 Å and 4 Ba (2 at 3.48 and 2 at 3.53 Å).", "Formation energy: −1.320 eV per atom, from bcc Ba (space group Im-3m), rhombohedral Sm (space group R-3m), fcc In (space group Fm-3m, not its usual form) and trigonal Te (space group P3_121).", "Holding 4f in the core can leave false steps in formation energy against La and Lu, which keep it in the valence. We haven't measured them in PBE+D3. A frozen 4f shell overstates the lanthanides' contraction. In our r²SCAN tests against measured cells, insulators' volumes were typically 2% too large with Pr or Nd and 1 to 2% too small with Dy to Tm, against 0.5% too large with Y, La or Lu. Sm's empty 4f level may really lie below the conduction band, and narrow the gap.", "Magnetism: no moments survive from a start with parallel spins. Sm's 4f moment is left out, since its 4f electrons are held in the core.", "Band gap (PBE+D3): 0.63 eV, direct, at Γ. Spin–orbit coupling, which is left out, may narrow this gap. In our tests on 257 tellurides, pooled over methods from PBE and r²SCAN to hybrids and G₀W₀, it took 0.2 eV off the gap in the median, and up to 0.6."]}, "run_times": {"this_calculation": ["The learned potential PET-OMat, first guess at the structure, which DFT may not use (18 atoms): 9 s on 4 vCPUs (AMD EPYC).", "Our DFT code, PBE+D3 single point, 2 runs (18 atoms): 85 s (20 k-points, spin-polarised) and 86 s (80 k-points) on 4 vCPUs (AMD EPYC).", "Our DFT code, PBE+D3 relaxation, 2 runs (18 atoms): 25 s (81 k-points, 2 steps) and 3.1 min (40 k-points, 9 steps) on 16 vCPUs.", "Our DFT code, PBE+D3 single point with band energies (18 atoms, 40 k-points, bands at 66 k-points): 1.7 min on 16 vCPUs (Intel Xeon).", "Our DFT code, PBE+D3 single point with band energies (18 atoms, 40 k-points, bands at 16 k-points): 1.8 min on 4 vCPUs (AMD EPYC).", "s-dftd3, D3 dispersion energies at several volumes (18 atoms): 1 s on 4 vCPUs (AMD EPYC).", "Together these used 1.7 vCPU-hours."]}}